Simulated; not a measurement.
{"film": "amorphous In–Ga oxide (In:Ga = 2:1)", "defect": "one added H", "series": "Added H atoms in amorphous In–Ga oxide (In:Ga = 2:1), from site to site", "method": "Plane-wave PAW DFT in our DFT code, at the one k-point (¼, ¼, ¼) and at the film's own fixed lattice. r²SCAN found the structures, with the middle of a smooth cutoff at 330 eV in the searches and then at 540 eV. HSE06, DD-PBE0 and HISS are single points at those structures, at 510 eV. DD-PBE0 has 1/ε∞ = 0.259 of exact exchange, by the film's calculated ε∞, and HISS is a double range-separated hybrid. An even number of electrons was relaxed without spin, and then tested for a lower magnetic state in r²SCAN, but in the hybrids only at saddles with a narrow gap. \"HSE06, relaxed\" is no single point, but has each structure converged again in HSE06. At each charge DFT relaxed starting structures about the site, and for a full shell that stayed there a learned potential proposed more. The lowest form at the site was taken, which needn't be the lowest in the cell. Where hops were searched, it then settled, step by step, into any lower minimum that it reaches with its electrons kept, either over less than 0.2 eV or, if that minimum is no hop away, by a way no higher than its lowest hop. Values are for the settled form unless they say otherwise. H was searched throughout one sphere, of radius 3.5 Å about an O, so its forms lie at different places. At +1 it's a hydroxyl. At −1 it was searched as H⁻ on metal, and separately as a hydroxyl beside two electrons that metals trap within 4.2 Å of the H, and a level takes the lower of those in each method unless it says otherwise. That second search mostly began by drawing two metals together as the O between them made way. It had no learned potential, hops or settling, so how fast its form arises is unknown, and charge 0 wasn't started from it. A formation energy has the Fermi level at the conduction edge, counts O from ½O₂ and H from ½H₂ at rest, and has Kumagai and Oba's correction for a charge's images. A level (q/q′) is the Fermi level at which those charges tie. Levels are counted from the same method's conduction edge in the perfect cell, with its atoms at rest, so a negative one is in the gap and a positive one in the band. That edge is at Γ, from a 2×2×2 mesh. Electrons that spread over more than a quarter of the atoms are the band's, and give no value. Atoms' shares and charges, lengths and harmonic wavenumbers are r²SCAN's. A free energy adds the ideal gas and three modes for each atom that comes or goes, and no other change in the film's vibrations or edges. To see whether the glass itself had relaxed, each full shell's form was undone, with any missing O put back in the best of up to 25 holes. A form one hop away wasn't, and may include such a gain. It's the end of one of the lowest few hops, and others may end lower. In, Ga and Zn count as bonded to O within 2.65, 2.35 and 2.5 Å, and to H within 2.45, 2.2 and 2.25. A bond to O is broken or made if it passes that by 0.15 Å on both sides. Coordinates are in Å from the O, the vacant site, the H or the middle of two H.", "film's_making": "The film is modelled by 8 cubic, periodic and stoichiometric cells of 180 atoms, with no surface and no hydrogen of their own. A learned potential cooled each from a melt, at 10 K/ps from 1,900 to 700 K, at no pressure. r²SCAN relaxed the cells to zero pressure, though a cube keeps a shear stress of about 1 GPa, and aged them: it put a vacancy (neutral, and +2) or a proton at each O, or a hydride beside each metal atom, relaxed, undid that and relaxed again, and kept any form that was over 0.04 eV lower with no O–O or metal–metal bond. A wider search can still find lower ones. A sputtered or ALD film isn't made so, and its structure may differ.", "known_errors": "At 34 sites r²SCAN's search was repeated with twice the effort and another seed. Of their 60 forms, 49 kept their energy within 0.05 eV. Seven came out lower, by up to 0.4 eV (about 30% of r²SCAN's gap), and four higher, by up to 0.75. Forms in five compositions were relaxed again in cells eight times as large, in r²SCAN at the lower cutoff and with no new search. Some bare vacancies then gave their electrons to the band, and fell by 0.4 to 1.5 eV (30% of r²SCAN's gap or more), so the small cell can hold forms that a film wouldn't. They were all three neutral ones whose filled level lay within 0.3 eV of the conduction edge, three of 13 from there to 0.7, and seven of nine at +1 within 0.6, but none of 13 deeper forms. With electrons kept at the defect, 39 levels moved by 0.05 eV (root mean square; 4% of that gap), and 81 formation energies by 0.06, but 20 others, in which more than five atoms move over 0.5 Å, by 0.18 (15%). At the same structures, 16 r²SCAN levels differed in VASP by 0.04 eV, and 40 formation energies by 0.07 (root mean squares; 3 and 5% of the gap). From each method's conduction edge, 29 levels lay on average 0.57 eV higher in r²SCAN than in the RPA with G₀W₀'s edge, and 0.40 higher in HSE06 (19 and 14% of G₀W₀'s gap). DD-PBE0's and HISS's differed from the RPA's by 2 and 5% of it (root mean squares), though their gaps are 17% wider. Those tests were made before the hydroxyl was searched at −1. With about twice the starts its energy stayed within 0.05 eV at 17 of 24 sites, fell at six, by up to 0.3 eV (about 25% of r²SCAN's gap), and rose at one, by 0.4. A site then also starts from the whole cell's other minima, which lowered about one in eight, by a median of 0.3 eV and up to 1.2. Others may be missed by as much. In cells eight times as large, 20 forms with two electrons trapped beside one H were relaxed again too. Five of the nine whose filled level lay over r²SCAN's conduction edge or within 0.3 eV of it gave them to the band, but none of 11 deeper ones. With their electrons kept, their levels moved by 0.05 eV (root mean square; 3% of r²SCAN's gap). With the hydroxyl, 13 r²SCAN levels differed in VASP by 0.02 eV (2% of the gap), and 11 lay on average 0.57 eV over the RPA's, HSE06's 0.36 over, DD-PBE0's 0.04 under and HISS's 0.06 over (19, 12, 1 and 2% of G₀W₀'s gap). The correction for images puts its whole charge at the H, which by a model of two point charges lowers its level by about 0.02 eV.", "lab_check": "We found no measured thermodynamic level or formation energy of this defect in an amorphous film, so those and their trends with composition are unchecked. r²SCAN and HSE06 make H a shallow donor in crystalline ZnO, In₂O₃ and β-Ga₂O₃, as H or muonium is observed to be, while DD-PBE0 and HISS put its (+1/−1) level 0.3 eV under β-Ga₂O₃'s conduction edge. In dense amorphous InGaZnO₄ each method makes the lowest H⁺ stabler than the lowest H⁻ up to the conduction edge, in all eight cells, and in HSE06 no neutral atom was stable at any of 58 sites, as measured carriers and muons imply. A hydroxyl beside two trapped electrons, which was searched after that check, is stabler than the cell's lowest H⁺ at the edge in one of them in DD-PBE0 and HISS, and in none in r²SCAN or HSE06. With no bar set, H⁻'s filled level there (at the 50 or so sites where it stood out from the valence band) was on average 27% shallower in HSE06 than a measured state that grows with H but may be OH's, and 3 to 6% deeper in HISS and DD-PBE0. Five of hydrogen's harmonic wavenumbers in crystalline ZnO and In₂O₃ were 5.3% from measured ones in r²SCAN (root mean square, with the stretches' anharmonicity taken out), which just misses our bar of 5%. HSE06's gap of amorphous InGaZnO₄ is 21% under measured ones, and DD-PBE0's and HISS's are 8 to 9% over.", "cell": {"atoms": "In48 Ga24 O108", "side_Å": 13.11, "film's_density_g/cm³": 6.44}, "site": "cell 8, site 146, an O that was chosen at random, apart from its cell's others", "cell's_gap_eV": {"r²SCAN": 1.36, "HSE06": 2.33, "DD-PBE0": 3.1, "HISS": 3.3, "HSE06, relaxed": 2.37}, "calculated_static_permittivity_in_the_correction": 14.8, "charges": [{"charge": "+1", "starting_structures": "60, of which 18 went to another place or bonding", "hydrogen_is": "a hydroxyl", "hydrogen": [{"nearest_O_Å": 1.006, "next_O_Å": 1.57, "between_those_O_Å": 2.47, "nearest_O's_metals": "In at 2.09 Å (7 O), In at 2.19 Å (6 O), In at 2.36 Å (6 O)", "Bader_charge_e": 0.61}], "from_the_chosen_site_Å": 0.77, "film's_change": {"furthest_move": "O by 0.47 Å", "bonds_broken": "1 In–O and 1 Ga–O", "bonds_made": "1 In–O"}, "atoms_within_3.5_Å_xyz": "H 0.00 0.00 0.00; O 0.26 0.20 0.95; O 0.48 -0.28 -1.46; In 2.09 0.86 -0.39; O -1.50 -1.77 0.06; In -0.36 -1.67 1.89; In 0.26 -2.39 -1.36; In -2.75 0.03 -0.33; In -0.39 1.84 2.07; O -2.21 1.80 0.77; In -0.20 1.28 -2.71; O 1.34 -2.67 0.61; O 1.19 2.40 -1.52; O 3.08 -0.35 0.92; O 1.88 2.38 1.13; O -1.46 -0.09 3.07; O -1.91 2.22 -1.80", "H's_wavenumbers_cm⁻¹": [2869, 1162, 980], "formation_energy_eV": {"r²SCAN": -0.9, "HSE06": -0.76, "DD-PBE0": -0.43, "HISS": -0.38, "HSE06, relaxed": -0.73}, "of_which_the_images'_correction_in_r²SCAN_eV": 0.07, "to_add_for_a_free_energy_eV": {"for its H, against 0.05 bar of H₂": {"100 °C": 0.43, "250 °C": 0.55}}}, {"charge": "0", "searched_without": "any start from the hydroxyl beside trapped electrons, which with one electron may be a form too, and the lowest", "starting_structures": "2, of which 2 gave electrons to the conduction band", "no_form": "r²SCAN found none here, and the hybrids weren't tried."}, {"charge": "−1", "searched_as": "H⁻ on metal", "starting_structures": "45, of which 5 went to another place or bonding and 17 gave electrons to the conduction band", "hydrogen_is": "H on metal", "hydrogen": [{"nearest_O_Å": 2.484, "its_metals": "In at 1.78 Å (5 O), In at 1.93 Å (4 O)", "Bader_charge_e": -0.42}], "from_the_chosen_site_Å": 2.3, "film's_change": {"furthest_move": "O by 0.93 Å", "move_over_0.5_Å": "1 O", "bonds_broken": "1 In–O"}, "atoms_within_3.5_Å_xyz": "H 0.00 0.00 0.00; In 0.42 1.29 -1.16; In -1.51 -0.17 1.18; O -2.18 -1.01 -0.64; O 2.26 -1.08 -0.05; O 0.93 0.04 2.34; O -0.60 -2.09 1.53; O -1.24 2.41 -0.41; In 1.09 -2.67 0.26; O 1.94 2.20 0.03; In 2.71 0.57 1.18; O -1.37 1.76 2.18; O 1.75 0.27 -2.58; O -0.97 1.23 -2.86; O 0.22 -3.06 -1.64", "H's_wavenumbers_cm⁻¹": [1728, 960, 585], "highest_filled_Kohn–Sham_level_with_over_8%_on_H,_where_near_or_over_the_valence_edge_eV": {"r²SCAN": -1.06, "HSE06": -1.91, "DD-PBE0": -2.67, "HISS": -2.76, "HSE06, relaxed": -1.98}, "formation_energy_eV": {"r²SCAN": 1.51, "HSE06": 1.22, "DD-PBE0": 0.87, "HISS": 0.61, "HSE06, relaxed": 1.19}, "of_which_the_images'_correction_in_r²SCAN_eV": 0.1, "to_add_for_a_free_energy_eV": {"for its H, against 0.05 bar of H₂": {"100 °C": 0.32, "250 °C": 0.44}}}, {"charge": "−1", "searched_as": "a hydroxyl beside two trapped electrons", "starting_structures": "97, of which 70 gave electrons to the conduction band, 14 went to another place or bonding and 1 trapped their charge elsewhere in the film", "hydrogen_is": "a hydroxyl", "hydrogen": [{"nearest_O_Å": 0.974, "next_O_Å": 1.72, "between_those_O_Å": 2.54, "nearest_O's_metals": "In at 2.09 Å (4 O), In at 2.35 Å (7 O), In at 2.53 Å (6 O)", "Bader_charge_e": 0.58}], "trapped_electrons": {"of_the_highest_filled_level": "In with 3 O has 31% (and gains 0.85 e)"}, "from_the_chosen_site_Å": 2.41, "film's_change": {"furthest_move": "O by 1.66 Å", "move_over_0.5_Å": "3 O and 1 In", "bonds_broken": "3 In–O and 1 Ga–O", "bonds_made": "2 In–O"}, "atoms_within_3.5_Å_xyz": "H 0.00 0.00 0.00; O 0.53 -0.76 0.31; O -0.32 0.85 -1.46; Ga -0.09 2.24 -0.30; In -1.00 -2.17 0.12; O 0.93 1.92 1.25; In 1.33 -0.48 -2.07; In 1.42 -0.01 2.35; In -1.99 0.86 1.80; O 2.87 0.62 -1.12; O -2.92 -0.45 -1.25; O -1.16 -2.54 -1.89; In -1.84 0.66 -2.89", "H's_wavenumbers_cm⁻¹": [3487, 1060, 701], "trapped_electrons'_Kohn–Sham_level_eV": {"r²SCAN": 0.08, "HSE06": -0.3, "DD-PBE0": -0.97, "HISS": -0.65, "HSE06, relaxed": -0.49}, "formation_energy_eV": {"r²SCAN": 1.52, "HSE06": 1.29, "DD-PBE0": 0.97, "HISS": 1.01, "HSE06, relaxed": 1.26}, "of_which_the_images'_correction_in_r²SCAN_eV": 0.06, "to_add_for_a_free_energy_eV": {"for its H, against 0.05 bar of H₂": {"100 °C": 0.44}}, "relaxed_at_+1,_in_r²SCAN_at_the_lower_cutoff": {"over_the_form_given_at_+1_eV": 0.81, "film's_furthest_atom_from_its_first_place_Å": 0.69}}], "level_(+1/−1)_from_the_conduction_edge_eV": {"r²SCAN": 1.2, "HSE06": 0.99, "DD-PBE0": 0.65, "HISS": 0.49, "HSE06, relaxed": 0.96}, "that_level_with_each_form_at_−1_eV": {"searched as H⁻ on metal": {"r²SCAN": 1.2, "HSE06": 0.99, "DD-PBE0": 0.65, "HISS": 0.49, "HSE06, relaxed": 0.96}, "searched as a hydroxyl beside two trapped electrons": {"r²SCAN": 1.21, "HSE06": 1.03, "DD-PBE0": 0.7, "HISS": 0.7, "HSE06, relaxed": 0.99}}, "stable_charge_at_the_conduction_edge,_before_any_hop": {"r²SCAN": "+1", "HSE06": "+1", "DD-PBE0": "+1", "HISS": "+1", "HSE06, relaxed": "+1"}, "those_methods_agree_on_it": true, "notes": ["In the second form at −1, in r²SCAN, the highest filled level lies over the conduction edge or within 0.3 eV of it, so in a larger cell the band may take its electrons.", "In the second form at −1, a start whose charge was trapped further off, and so doesn't count as this defect's, lay 0.2 eV lower in the search."], "note_on_the_runs": "A run of rough relaxations has up to four, with the time of all and the steps of the longest.", "run_times": ["rough r²SCAN relaxations of a search, in our DFT code, 31 runs (180 to 181 atoms): 48 to 789 s each on 8 vCPUs (AMD EPYC).", "relaxations with a learned potential, and not DFT, 2 runs (181 atoms): 8 to 9 s each on one shared H100.", "r²SCAN relaxation and single point, in our DFT code, 4 runs (180 to 181 atoms): 176 to 633 s each on 8 vCPUs (AMD EPYC, Intel Xeon).", "single points in HSE06, DD-PBE0, HISS, with the search for lower states, in our DFT code (181 atoms): 1,390 s on 16 vCPUs (Intel Xeon).", "HSE06 relaxation and single point, in our DFT code, 3 runs (181 atoms): 23 to 26 s each on one H100.", "r²SCAN force constants by finite differences, in our DFT code, 3 runs (181 atoms): 229 to 736 s each on 8 vCPUs (AMD EPYC, Intel Xeon).", "rough r²SCAN relaxations of a search, in our DFT code, 29 runs (180 to 181 atoms): 122 to 4,288 s each on 4 vCPUs (AMD EPYC, Intel Xeon).", "single points in HSE06, DD-PBE0, HISS, with the search for lower states, in our DFT code, 2 runs (181 atoms): 40 to 47 s each on one H100.", "the molecule H₂ in each method, in our DFT code (2 atoms): 61 s on one H200.", "single points in HSE06, DD-PBE0, HISS, with the search for lower states, in our DFT code (180 atoms): 38 s on one H200.", "HSE06 relaxation and single point, in our DFT code (180 atoms): 20 s on one H200.", "single points in r²SCAN, HSE06, DD-PBE0, HISS, with the search for lower states, in our DFT code (180 atoms): 149 s on one H200.", "single points in HSE06, with the search for lower states, in our DFT code (180 atoms): 36 s on one H200."]}